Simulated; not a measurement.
{"formula": "Tl2(HF2)2F", "space_group": "P-1", "property": "refractive index and optical absorption", "method": {"name": "r²SCAN by independent particles, moved to HSE06's gap, without excitons, local fields, phonons or spin–orbit coupling", "program": "dft", "known_error": "In our tests on 54 crystals with direct gaps over 1.2 eV, it missed the refractive index measured below the gap by 3% on average, while Abbe numbers were about a quarter too high, and absorption near the edge was often only half the measured."}, "notes": ["If p, d or f levels of Tl form a band edge, spin–orbit coupling mixes them, which can brighten a weak or forbidden transition, though not one that parity forbids.", "The onsets share the error of HSE06's gap. In our tests on 150 semiconductors to which it gave 1 to 4 eV, HSE06 missed the measured gap by 0.3 eV on average, and was up to about 1 eV too narrow in ionic ones.", "Coordinates of k are in the reciprocal axes of the conventional cell.", "The remaining notes are on the crystal's structure and ground state.", "The gap of a halide in r²SCAN is typically 25 to 35% too narrow, by our tests."], "values": {"refractive_index_at_long_wavelengths": 1.71, "electronic_permittivity": 2.93, "refractive_index_at_589_nm": 1.77, "refractive_index_at_589_nm_by_polarisation": {"at 38° from a": 1.65, "at 37° from c": 1.68, "at 53° from c": 1.96}, "birefringence_at_long_wavelengths": 0.229, "birefringence_at_589_nm": 0.301, "abbe_number": 16, "onset_of_direct_absorption_at_1_per_μm_eV": 3.8, "onset_above_band_gap_eV": 0.26, "onset_of_direct_absorption_at_10_per_μm_eV": 3.81, "direct_absorption_at_589_nm_per_μm": 0, "efficiency_of_an_ideal_solar_cell_0.5_μm_thick_by_direct_absorption_percent": 0.2}, "structure": {"cell": {"a": 5.94, "b": 6.793, "c": 7.503, "alpha": 82.69, "beta": 68.26, "gamma": 85.98}, "sites": [["Tl", "2i", 0.1332, 0.5647, 0.2151], ["Tl", "2i", 0.3789, 0.8749, 0.6541], ["H", "1a", 0, 0, 0], ["H", "1b", 0, 0, 0.5], ["H", "1d", 0.5, 0, 0], ["H", "1h", 0.5, 0.5, 0.5], ["F", "2i", 0.0713, 0.8424, 0.5235], ["F", "2i", 0.0808, 0.0777, 0.8479], ["F", "2i", 0.1952, 0.6353, 0.8422], ["F", "2i", 0.3627, 0.3933, 0.4971], ["F", "2i", 0.4831, 0.1258, 0.0918]], "relaxed_in": "r²SCAN", "starting_structure": "a calculated one from the Alexandria database"}, "ground_state": {"method": "r²SCAN", "program": "dft", "energy_above_hull_meV_per_atom": 45, "magnetic_order": "none"}, "notes_on_the_results": {"notes": ["Every transition is moved up by 0.76 eV, which makes the least direct gap 3.80 eV, as in HSE06. The band gap in HSE06 is 3.54 eV, and without phonons nothing is absorbed between the two.", "The transition across r²SCAN's least direct gap, at a point near k = (0.47, 0.49, 0.41), is weak: its Kane energy 2|p|²/m is 0.58 eV, as a mean over polarisations. The first transition at that point whose mean Kane energy is 1 eV or more lies 3.02 eV higher. But absorption is strong just above that gap, so the transition across the least direct gap doesn't describe the edge.", "The polarisations' onsets lie close together: their spread, from where one reaches 1 per μm to where all do, is 0.03 eV.", "Up to 11 eV, the mean ε₂, smoothed by 0.1 eV, has peaks of 4.1 at 4.1 eV and 4.1 at 6.9 eV."]}, "run_times": {"this_property": ["HSE06 single point with band energies (18 atoms, 36 k-points, bands at 8 k-points): 15 s on 16 vCPUs (AMD EPYC).", "r²SCAN single point with independent-particle optics (18 atoms, 75 k-points, 121 bands, k·p interpolation between the k-points): 16 s on 16 vCPUs (AMD EPYC).", "r²SCAN single point with independent-particle optics (18 atoms, 75 k-points, 1 k-point for the optics, 30 empty bands): 7 s on 16 vCPUs (AMD EPYC).", "Together these used 10 vCPU-minutes."]}}